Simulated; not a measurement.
{"formula": "Rb2CeNb2O7", "space_group": "Cmcm", "property": "band gap", "method": {"name": "HSE06, without phonons or spin–orbit coupling", "program": "dft", "known_error": "In our tests HSE06 left no gap in two magnets that are measured to have one of about 1 eV or more."}, "notes": ["The calculation keeps the crystal's symmetry, so it could miss a gap that needs orbitals or charges to order, or atoms to pair.", "The remaining notes are on the crystal's structure and ground state.", "r²SCAN+U can choose the wrong magnetic order, or give one to a crystal that really has none."], "caution": "The crystal's structure or ground state is in some doubt; see the notes after the results.", "values": {"band_gap_eV": 0.0, "sizes_of_the_largest_moments_within_atomic_spheres_μB": {"Ce": 0.96}}, "structure": {"cell": {"a": 22.418, "b": 5.701, "c": 5.672}, "sites": [["Rb", "8g", 0.1921, 0.2331, 0.25], ["Ce", "4c", 0, 0.2395, 0.25], ["Nb", "8g", 0.093, 0.7485, 0.25], ["O", "4c", 0, 0.8053, 0.25], ["O", "8e", 0.088, 0, 0], ["O", "8e", 0.4281, 0, 0], ["O", "8g", 0.175, 0.7219, 0.25]], "relaxed_in": "r²SCAN+U (U = 1 eV on Ce)", "starting_structure": "a guess, made by putting other elements into another crystal's structure, and relaxing or resizing it with learned potentials"}, "ground_state": {"method": "r²SCAN+U", "program": "dft", "energy_above_hull_meV_per_atom": 0, "band_gap_eV": 0.0, "magnetic_order": "antiferromagnetic", "kind_of_order_is_decided_in_this_method": false}, "notes_on_the_results": {"notes": ["The remaining notes are on the crystal's structure and ground state.", "The magnetic order is undecided, since the lowest states are too close to rank with confidence.", "The ground state's Fermi level lies about 1.2 eV above a gap of about 0.3 eV, with 2 electrons between them for every 24 atoms.", "The crystal comes out as a metal with its U, which suits insulators: a U favours moments, and an order of charges or orbitals that would open a gap can be missed."]}, "run_times": {"this_property": ["HSE06 single point with band energies (24 atoms, 60 k-points, bands at 7 k-points, spin-polarised): 4.8 h on 16 vCPUs (Intel Xeon).", "HSE06 single point with band energies (24 atoms, 60 k-points, bands at 7 k-points, spin-polarised): 28 min on 32 vCPUs (Intel Xeon).", "PBEsol+U single point, 2 runs (24 atoms, 9 k-points, spin-polarised): 38 to 80 s each on 4 vCPUs (Intel Xeon).", "PBEsol+U search for the lowest filling of the orbitals (24 atoms, 9 k-points, spin-polarised, light settings): 4.4 min on 4 vCPUs (Intel Xeon).", "Together these used 93 vCPU-hours."]}}